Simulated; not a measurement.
{"formula": "Tl2MnHf2Se6", "space_group": "C2/m", "property": "band gap", "method": {"name": "HSE06, without phonons or spin–orbit coupling, but for the values that name the coupling", "program": "dft", "known_error": "In our tests on 44 magnetic insulators of 3d metals, HSE06 missed the measured gap, mostly an edge of absorption, by 0.7 eV on average, and was usually too wide."}, "notes": ["Whether the gap is direct is judged in the zone of the magnetic cell, which is twice as large as the crystal's primitive cell and folds its bands.", "That is with the moments along c, and is only an estimate, since a magnet's band edges may be other states in the two methods.", "The remaining notes are on the crystal's structure and ground state.", "r²SCAN+rVV10 can choose the wrong magnetic order, or give one to a crystal that really has none."], "values": {"band_gap_eV": 1.52, "gap_type": "indirect", "least_direct_gap_eV": 1.55, "band_gap_with_spin_orbit_eV": 1.43}, "structure": {"cell": {"a": 6.649, "b": 11.492, "c": 8.069, "beta": 105.68}, "sites": [["Tl", "4g", 0, 0.1652, 0], ["Mn", "2c", 0, 0, 0.5], ["Hf", "4h", 0, 0.3324, 0.5], ["Se", "4i", 0.2763, 0, 0.3048], ["Se", "8j", 0.2349, 0.1683, 0.6964]], "relaxed_in": "r²SCAN+rVV10", "starting_structure": "a calculated one from the Alexandria database"}, "ground_state": {"method": "r²SCAN+rVV10", "program": "dft", "energy_above_hull_meV_per_atom": 10, "band_gap_eV": 1.17, "band_gap_with_spin_orbit_eV": 1.08, "magnetic_order": "antiferromagnetic"}, "notes_on_the_results": {"notes": ["The gap with spin–orbit coupling is HSE06's, less the 0.09 eV that the coupling takes from the gap in r²SCAN+rVV10 on this structure."]}, "run_times": {"this_property": ["HSE06 single point with band energies (22 atoms, 18 k-points, bands at 11 k-points, spin-polarised): 2.2 min on 32 vCPUs (Intel Xeon).", "PBEsol+U single point (22 atoms, 6 k-points, spin-polarised): 27 s on 4 vCPUs (Intel Xeon).", "HSE06 single point (22 atoms, 18 k-points, spin-polarised): 47 s on 32 vCPUs (Intel Xeon).", "Together these used 96 vCPU-minutes."]}}